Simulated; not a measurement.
{"material": "amorphous Ge₅₀Te₃₀Se₂₀", "nominal_atomic_percent": {"Ge": 50.0, "Se": 20.0, "Te": 30.0}, "how_its_cells_were_made": "A learned potential (a NEP) cooled 6 melts of about 100 atoms (starting temperature 1200 K) at 0.7 K/ps, under 0.3 GPa, and another, PET-MAD, annealed them. VASP, in r²SCAN+rVV10 without spin, then relaxed each glass's atoms and volume at 0 K. The melts were cooled under a load, which was chosen to bring six trial glasses near their measured densities. So fast a quench leaves more disorder than a real glass has, and the composition may really crystallise or unmix.", "cell": "Number 2 of 6. One cell's values scatter about the glass's.", "atoms_in_the_cell": {"Ge": 50, "Se": 20, "Te": 30}, "structure": {"method": "A learned potential's quench, last relaxed in r²SCAN+rVV10 by our DFT code.", "cubic_cell_side_angstrom": 14.147, "positions_angstrom": {"Ge": [[7.5, 3.73, 4.05], [11.0, 6.79, 11.85], [13.97, 6.56, 11.4], [1.51, 10.63, 7.61], [9.97, 3.03, 3.45], [12.84, 13.99, 5.18], [1.33, 13.52, 12.63], [8.18, 14.05, 3.28], [9.21, 10.94, 12.66], [2.35, 12.53, 6.18], [0.05, 8.77, 4.93], [1.04, 1.07, 8.66], [0.99, 0.45, 6.13], [11.98, 2.22, 4.84], [8.48, 6.26, 12.03], [12.44, 5.96, 3.82], [4.53, 6.24, 12.99], [9.01, 10.73, 2.42], [4.63, 13.31, 6.77], [13.3, 10.43, 11.84], [8.47, 6.56, 7.71], [2.91, 2.78, 12.21], [0.49, 12.71, 0.98], [9.32, 12.44, 6.94], [2.51, 11.67, 3.8], [7.56, 0.64, 9.28], [12.66, 8.46, 8.16], [7.95, 6.52, 0.44], [6.88, 10.44, 8.05], [9.79, 8.18, 4.82], [4.78, 10.94, 11.53], [5.01, 13.4, 11.25], [10.7, 1.4, 7.93], [6.82, 9.7, 12.35], [4.57, 4.88, 0.99], [4.87, 1.27, 5.44], [11.7, 3.69, 10.59], [1.68, 6.89, 7.61], [6.82, 6.25, 3.57], [0.61, 5.15, 0.76], [4.38, 11.57, 0.9], [5.91, 2.76, 12.38], [5.1, 5.86, 10.29], [5.09, 0.17, 8.96], [13.97, 2.83, 10.1], [4.87, 5.27, 7.49], [12.55, 3.54, 0.66], [11.42, 13.8, 1.73], [1.41, 8.93, 1.31], [12.11, 10.47, 1.14]], "Se": [[2.78, 5.1, 6.35], [13.41, 8.91, 13.89], [8.77, 0.73, 6.64], [11.28, 5.81, 9.56], [10.77, 4.91, 2.01], [13.57, 6.7, 6.57], [9.64, 1.34, 1.62], [13.58, 0.56, 2.1], [4.06, 10.11, 2.89], [8.16, 12.29, 9.32], [3.63, 0.39, 12.9], [13.31, 10.43, 6.64], [11.74, 3.28, 7.01], [4.45, 5.75, 3.18], [10.94, 4.07, 12.84], [7.83, 9.27, 3.92], [0.38, 10.78, 3.05], [11.67, 8.63, 3.53], [10.18, 1.87, 10.2], [0.56, 6.78, 2.63]], "Te": [[6.4, 3.19, 6.57], [0.15, 1.95, 12.54], [9.78, 9.12, 0.46], [9.83, 8.96, 7.34], [12.04, 13.35, 7.76], [1.31, 4.96, 9.83], [7.33, 12.35, 1.3], [1.17, 12.97, 10.01], [13.88, 3.61, 3.81], [2.69, 8.89, 5.98], [7.24, 0.4, 12.18], [10.96, 12.14, 3.77], [7.02, 7.88, 10.42], [10.81, 9.56, 10.87], [7.29, 4.22, 10.56], [6.23, 7.22, 6.15], [11.72, 12.67, 13.54], [3.48, 2.21, 9.13], [2.98, 13.61, 2.07], [6.43, 11.78, 5.71], [4.32, 10.19, 9.08], [7.0, 3.85, 0.53], [9.78, 5.63, 5.47], [1.94, 6.87, 13.23], [0.72, 8.8, 10.16], [5.77, 8.24, 0.2], [2.57, 3.22, 1.02], [2.57, 10.7, 12.94], [6.0, 1.59, 3.01], [2.5, 2.11, 4.76]]}}, "density": {"method": "The volume that VASP's r²SCAN+rVV10 gave after the learned potential's quench.", "known_error": "It was about 4% under the measured density in 32 chalcogenide glasses and films.", "g_per_cm3": 5.3}, "thermal_conductivity": {"method": "Calculated by the harmonic theory of Allen and Feldman, in r²SCAN+rVV10 without spin, by our plane-wave PAW DFT code. That relaxed the cell's atoms again at its volume, to 0.003 eV/Å, and found its force constants by perturbation theory, at 300 eV and Γ. They were interpolated to 4×4×4 wavevectors. The long-ranged forces of the Born charges are left out in this cell, where the filled and empty levels at that k-point, which may be a defect's, lie within 0.5 eV, and the levels there are smeared by 0.05 eV. A mode's diffusivity sums its couplings to the others by the heat flux, and we gave that sum's delta function a Gaussian's standard deviation of 0.36 meV, which is four spacings of the lower half of the modes. The modes have Bose–Einstein statistics, and the structure is frozen at every temperature. Anharmonicity, the long free paths of sound waves, any electrons' heat and a film's interfaces are left out.", "known_error": "It usually reads low, and it failed its check on changes. For about 35 chalcogenide glasses and films at room temperature, it gave a median of about 0.75 of the measured value, and 0.6 to 1.15 for eight in ten. Most bulk selenides read about 0.7, as did Ge₂Sb₂Te₅, the best-measured film, while one laboratory's films and two Te-rich glasses mostly read high. It followed the changes among bulk Ge–Ga–Se glasses, but among like tellurides it did worse than assuming none. Other temperatures are unchecked, and many such glasses soften or crystallise below 600 K.", "at_300_k_w_per_m_k": 0.187, "along_x_y_and_z_at_300_k_w_per_m_k": [0.191, 0.188, 0.182], "by_temperature_w_per_m_k": {"100 K": 0.17, "150 K": 0.18, "200 K": 0.184, "250 K": 0.186, "300 K": 0.187, "400 K": 0.188, "500 K": 0.188, "600 K": 0.189}}, "run_times": ["r²SCAN+rVV10 relaxation, perturbation theory and Allen–Feldman sums in our DFT code (100 atoms): 1,140 s on 16 vCPUs (AMD EPYC)."]}